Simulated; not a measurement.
{"formula": "MnNiRhSn", "space_group": "I-4m2", "property": "orbital make-up of the electronic states", "method": {"name": "r²SCAN, with Löwdin's projections of the states", "program": "our DFT code", "known_error": "In our tests on 61 crystals, our DFT code and VASP agreed within 0.05 eV on a centre and 1 point on a share nine times in ten, but another choice of orbitals often changes a share by 10 to 60% of itself, and typically moves a centre by 0.1 eV, or by 0.3 for an early metal's d and 0.7 for a metal's p."}, "notes": ["Our DFT code projects the states on free atoms' orbitals, made orthogonal by Löwdin's method, and our own script averages over energy, so counts and shares are approximate.", "A shell's centre is the mean energy of the middle 80% of its filled states, over all its element's atoms, and its marks are the means around their 10% and 90% points. Its count includes its share of the bonds, so a formally empty shell has one too.", "Energies are from the Fermi level, and states are counted down to −12 eV, or −17 for Sn 5s and Sn 5p. A shell may have gaps between its marks, so its centre is a mean and needn't be a level. Weight in a distant band can pull a mark far out, and the centre too.", "Densities of states are of both spins, and are converged to about 5%, except beside narrow peaks and in dips. Those at the Fermi level are averaged over about 0.1 eV, so beside a steep edge they take in its tail.", "The rest of the states lies in shells that aren't named, such as most elements' outer s, or in no orbital, as between the atoms. Most metals' empty p shells aren't projected on, so their neighbours' counts and shares take in part of that weight.", "These states are calculated without spin–orbit coupling, which would split Sn 5p.", "The remaining notes are on the crystal's structure and ground state.", "r²SCAN can give a metal moments that are too large, or that the real one lacks, and can choose the wrong order."], "structure": {"cell": {"a": 4.149, "c": 6.783}, "sites": [["Mn", "2a", 0, 0, 0], ["Ni", "2c", 0, 0.5, 0.25], ["Rh", "2d", 0, 0.5, 0.75], ["Sn", "2b", 0, 0, 0.5]], "relaxed_in": "r²SCAN", "starting_structure": "a calculated one from the Alexandria database"}, "values": {"filled_shells": {"Mn 3d": {"electrons_per_atom": 5.6, "centre_eV": -3.09, "lower_mark_eV": -4.8, "upper_mark_eV": -1.3}, "Ni 3d": {"electrons_per_atom": 8.9, "centre_eV": -2.19, "lower_mark_eV": -3.8, "upper_mark_eV": -1.2}, "Rh 4d": {"electrons_per_atom": 8.5, "centre_eV": -2.92, "lower_mark_eV": -5.0, "upper_mark_eV": -1.2}, "Sn 5s": {"electrons_per_atom": 1.4, "centre_eV": -8.85, "lower_mark_eV": -10.2, "upper_mark_eV": -4.0}, "Sn 5p": {"electrons_per_atom": 3.1, "centre_eV": -4.32, "lower_mark_eV": -6.4, "upper_mark_eV": -1.2}}, "states_at_the_fermi_level_per_eV_per_atom": 0.36, "mean_states_per_eV_per_atom_in_ranges_from_the_fermi_level": {"−1.5 to 0 eV": 0.71, "−0.3 to 0 eV": 0.39, "0 to 0.3 eV": 0.41, "0 to 1.5 eV": 0.45}, "shares_at_the_fermi_level_percent": {"Rh 4d": 26, "Ni 3d": 23, "Sn 5p": 21, "Mn 3d": 15, "Sn 5s": 3, "the rest": 12}, "states_at_the_fermi_level_per_eV_per_atom_of_its_element": {"Mn 3d": 0.22, "Ni 3d": 0.33, "Rh 4d": 0.38, "Sn 5s": 0.037, "Sn 5p": 0.31}}, "ground_state": {"method": "r²SCAN", "program": "our DFT code", "energy_above_hull_meV_per_atom": 37, "magnetic_order": "ferromagnetic"}, "notes_on_the_results": {"notes": ["Within 1.5 eV of the Fermi level the density of states, per eV and atom and averaged over about 0.1 eV, is highest (2.13) at −1.45 eV. Within 1.5 eV of the Fermi level it is lowest (0.31) at +1.25 eV."]}, "run_times": {"this_property": ["Our DFT code, r²SCAN single point with density of states (4 atoms, 11×11×11 k-mesh, 19×19×19 k-mesh for the density of states, spin-polarised): 41 s on 16 vCPUs (AMD EPYC)."]}}